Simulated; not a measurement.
{"formula": "GaAs", "space_group": "F-43m", "property": "a structure, formation energy and energy above competing phases from up to four learned potentials", "method": {"name": "a look by learned potentials, starting from the crystal as relaxed in r²SCAN", "program": "UPET 0.3.1; MACE 0.3.16; ASE 3.30", "run_in": "the learned potential PET-MAD", "as_run": ["Learned potentials relaxed the crystal again, with its symmetry kept, so the structure and all values here come from their relaxations and not from DFT's. They give no moments and no gap. This is PET-MAD's structure."], "in_general": "Up to four learned potentials, and not DFT, relax the crystal, its elements and its likeliest competing phases: PET-MAD 1.6 and PET-OMATPES, which learned r²SCAN, and PET-OMat and MACE-MPA-0, which learned PBE. The first that suits it gives the values. None has dispersion or tells magnetic orders apart. For nine in ten dense, nonmagnetic crystals, volume was within 1% of r²SCAN's, and energy above competing phases within 25 meV per atom. ASE relaxes each structure, and our own scripts compare their energies. A gas is taken as a solid, with a fixed correction to r²SCAN's gas in the potentials that learned that functional."}, "notes": ["potential | learned from | space group | volume (Å³ per atom) | formation energy (eV per atom) | height above the lowest mixture (meV per atom) | height above the formula's lowest other listed structure (meV per atom)", "Fixed settings of the potentials' relaxations of a crystal and its competing phases, unless a run says otherwise: BFGS moves the atoms and the cell together, in steps of up to 0.15 Å, until the forces are under 0.003 eV/Å or ten energies in a row lie within 0.04 meV per atom. It stops after 300 steps, or fewer in a cell of over 20 atoms, and has then settled only if its energy moved by under 2 meV per atom in the last fifth of those steps."], "structure": {"cell": {"a": 5.666}, "sites": [["Ga", "4a", 0, 0, 0], ["As", "4c", 0.25, 0.25, 0.25]], "relaxed_in": "r²SCAN", "starting_structure": "a measured one from the Crystallography Open Database"}, "values": {"volume_in_a_learned_potential_at_its_own_relaxed_structure_in_Å³_per_atom": 22.82, "formation_energy_in_a_learned_potential_at_its_own_relaxed_structures_in_eV_per_atom": -0.442, "energy_above_competing_phases_in_a_learned_potential_at_its_own_relaxed_structures_in_meV_per_atom": -442}, "notes_on_the_results": {"notes": ["Learned potentials relaxed the crystal again, with its symmetry kept, so the structure and all values here come from their relaxations and not from DFT's. They give no moments and no gap. This is PET-MAD's structure.", "Relaxed GaAs: space group F-43m, 2 atoms in the primitive cell, 22.82 Å³ per atom, 5.26 g/cm³", "{\"group\": \"F-43m\", \"cell\": {\"a\": 5.673}, \"sites\": [[\"Ga\", \"4a\", 0, 0, 0], [\"As\", \"4c\", 0.25, 0.25, 0.25]]}", "Neighbours: Ga has 4 As at 2.46 Å [GaAs₄ tetrahedron]. As has 4 Ga at 2.46 Å.", "PET-MAD | r²SCAN | F-43m | 22.82 | −0.442 | −442 | −11", "PET-OMATPES | r²SCAN | F-43m | 22.78 | −0.448 | −448 | −6", "PET-OMat | PBE | F-43m | 23.83 | −0.331 | −331 | −4", "MACE-MPA-0 | PBE | F-43m | 23.63 | −0.350 | −350 | 0", "Each potential's energies are on its own scale. It relaxed the elements too, and the listed phase that was likeliest to compete: one other structure of this formula. In PET-MAD the energy above these competing phases is −442 meV per atom, which is the height above the mixture.", "In each potential, the lowest mixture is 50% elemental As (space group R-3m) and 50% elemental Ga (space group Cmce), by atoms. In each potential, the formula's lowest other listed structure is GaAs (from the Materials Project, space group P6_3mc).", "Relaxing the crystal took 2 steps in PET-MAD, 2 steps in PET-OMATPES (from PET-MAD's result), 3 steps in PET-OMat and 3 steps in MACE-MPA-0."]}, "run_times": {"this_calculation": ["The learned potentials MACE-MPA-0, PET-MAD, PET-OMat and PET-OMATPES, relaxation in each, 6 runs: from 15 s to 41 s (both of those: 2 atoms) on 4 vCPUs, summing to 2.2 min."]}}